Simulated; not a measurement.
{"formula": "LiCa2CeTe4", "space_group": "P2/m", "property": "band gap", "method": {"name": "HSE06, without phonons or spin–orbit coupling", "program": "dft", "known_error": "We have no test on such magnets, and in our tests on 44 magnetic insulators of 3d metals HSE06 missed the measured gap by 0.7 eV on average."}, "notes": ["Whether the gap is direct is judged in the zone of the magnetic cell, which is twice as large as the crystal's primitive cell and folds its bands.", "Spin–orbit coupling, which is left out, splits a partly filled f shell, and may change this gap markedly.", "The remaining notes are on the crystal's structure and ground state.", "r²SCAN leaves the 4f electron of trivalent Ce at the Fermi level, which can make an insulator a metal. A partly filled 4f shell has several states in r²SCAN, and a calculation can end in one that is up to 0.1 eV per atom above the lowest.", "r²SCAN+rVV10 can choose the wrong magnetic order, or give one to a crystal that really has none."], "structure": {"cell": {"a": 7.678, "b": 4.503, "c": 7.734, "beta": 109}, "sites": [["Li", "1a", 0, 0, 0], ["Ca", "1f", 0, 0.5, 0.5], ["Ca", "1g", 0.5, 0, 0.5], ["Ce", "1e", 0.5, 0.5, 0], ["Te", "2m", 0.244, 0, 0.7522], ["Te", "2n", 0.2467, 0.5, 0.2472]], "relaxed_in": "r²SCAN+rVV10", "starting_structure": "a calculated one from the Alexandria database"}, "values": {"band_gap_eV": 1.51, "gap_type": "direct", "least_direct_gap_eV": 1.51, "band_gap_with_spin_orbit_eV": null}, "ground_state": {"method": "r²SCAN+rVV10", "program": "dft", "energy_above_hull_meV_per_atom": 28, "band_gap_eV": 0.75, "band_gap_with_spin_orbit_eV": 0.69, "magnetic_order": "antiferromagnetic"}, "notes_on_the_results": {"notes": ["HSE06 with spin–orbit coupling isn't set up here for magnets. The change that the coupling makes in r²SCAN+rVV10 would leave a gap of 1.45 eV, but what it does to this partly filled shell there needn't hold in HSE06.", "The remaining notes are on the crystal's structure and ground state.", "A run with spin–orbit coupling can settle in several states, so it was started both afresh and from the saved density of a run without the coupling. The start from the density gives the values with the coupling, since it ended 148 meV per Ce atom below the fresh start, which had a gap of 0.44 eV. These starts can't rule out a still lower state. Each run that read the density was on the DFT code, and its time includes a repeat of the run that saved it."]}, "run_times": {"this_property": ["HSE06 single point with band energies (16 atoms, 16 k-points, bands at 5 k-points, spin-polarised): 9.2 min on 16 vCPUs (Intel Xeon)."]}}